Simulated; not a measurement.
{"formula": "SrCaMg", "space_group": "I4mm", "property": "electric field gradients and quadrupole couplings", "method": {"name": "r²SCAN", "program": "dft", "known_error": "In our tests on 74 crystals, 83 quadrupole couplings of various elements lay typically 10% from the measured ones, and within 25% four times in five, though small ones can be far off."}, "notes": ["The gradients are for atoms at rest. Vzz is the tensor's principal value of largest size. A coupling is the size of eQVzz/h, for the isotope's tabulated quadrupole moment Q (Stone, IAEA, INDC(NDS)-0833, 2021)."], "caution": "Some of these results are doubtful; see the notes after them.", "values": {"sites": {"Sr": {"Vzz_1e21_V_per_m2": -1.38, "asymmetry": 0.0, "isotope": "87Sr", "quadrupole_coupling_size_MHz": 10.2, "highest_NQR_line_MHz": 1.7}, "Ca": {"Vzz_1e21_V_per_m2": 0.45, "asymmetry": 0.0, "isotope": "43Ca", "quadrupole_coupling_size_MHz": 0.444, "highest_NQR_line_MHz": 0.095}, "Mg": {"Vzz_1e21_V_per_m2": 0.12, "asymmetry": 0.0, "Vzz_axis": "along c", "isotope": "25Mg", "quadrupole_coupling_size_MHz": 0.595, "highest_NQR_line_MHz": 0.179}}}, "structure": {"cell": {"a": 4.107, "c": 13.99}, "sites": [["Sr", "2a", 0, 0, 0], ["Ca", "2a", 0, 0, 0.2884], ["Mg", "2a", 0, 0, 0.6566]], "relaxed_in": "r²SCAN", "starting_structure": "a calculated one from the Alexandria database"}, "ground_state": {"method": "r²SCAN", "program": "dft", "energy_above_hull_meV_per_atom": 41, "magnetic_order": "none"}, "notes_on_the_results": {"notes": ["At Sr and Ca, a coarser mesh of k-points may change the gradient by up to a quarter, or by 0.04 × 10²¹ V/m² where it is small."]}, "run_times": {"this_property": ["r²SCAN single point with electric field gradients (3 atoms, 9,000 k-points): 14 s on 16 vCPUs (AMD EPYC).", "r²SCAN single point with electric field gradients (3 atoms, 3,200 k-points): 22 s on 4 vCPUs (AMD EPYC).", "Together these used 5.2 vCPU-minutes."]}}